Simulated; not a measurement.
{"formula": "NiRh", "space_group": "C2", "property": "relaxed structure and formation energy", "method": {"name": "r²SCAN", "program": "dft", "known_error": "On magnetic metals in our tests, it missed measured formation enthalpies by 0.08 eV per atom and volumes by 2% on average. Its competing phases and elements may have used any of our builds. Put on one zero, their energies agreed within 0.13 meV per atom in nine of ten, but about one magnetic run in fifty ended in another state."}, "notes": ["A learned potential took the relaxation's first steps, and DFT finished it. No distortion of lower symmetry was looked for, except any that an order of spins or orbitals brings, so the crystal may be unstable against one.", "The hull is built from a list of measured and predicted phases of these elements, in the same method. Most of those were relaxed by a learned potential and then loosely by DFT, which in a few left the potential's cell as it was.", "In our tests the cohesive energies of 22 transition metals missed by 0.4 eV per atom on average, and a compound carries its elements' errors in proportion.", "The states at the Fermi level are averaged over about 0.1 eV.", "A label such as Ni1 counts that element's sites, in the structure's order.", "The formation energy is relative to ferromagnetic fcc Ni and fcc Rh.", "The calculation leaves out spin–orbit coupling, which is strong on Rh, and can change or remove the moments, and with them the order and any gap.", "r²SCAN can give a metal moments that are too large, or that the real one lacks, and can choose the wrong order."], "values": {"formation_energy_eV_per_atom": 0.026, "energy_above_hull_meV_per_atom": 27, "cohesive_energy_eV_per_atom": 5.02, "band_gap_eV": 0.0, "states_at_fermi_level_per_eV_per_atom": 1.04, "unenhanced_sommerfeld_coefficient_mJ_per_K2_per_mol_of_atoms": 2.45, "density_g_per_cm3": 10.81, "volume_Å3_per_atom": 12.41, "magnetic_order": "ferromagnetic", "kind_of_order_is_decided_in_this_method": true, "net_moment_μB_per_formula_unit": 1.62, "dimensions_of_bonding": 3, "is_polar": true, "nearest_neighbours_Å": {"Ni–Rh": 2.54}, "neighbours": {"Ni1": "7 Rh at 2.57 to 2.64 Å and 5 Ni (2 at 2.59, 1 at 2.60 and 2 at 2.61 Å) [cuboctahedron]", "Ni2": "7 Rh at 2.54 to 2.62 Å and 5 Ni (4 at 2.59 and 1 at 2.60 Å) [cuboctahedron]", "Ni3": "8 Rh at 2.57 to 2.63 Å and 4 Ni (2 at 2.59 and 2 at 2.61 Å) [cuboctahedron]", "Rh1": "8 Ni at 2.54 to 2.64 Å and 4 Rh (2 at 2.61 and 2 at 2.63 Å) [cuboctahedron]", "Rh2": "7 Ni (1 at 2.57, 4 at 2.60 and 2 at 2.61 Å) and 5 Rh (1 at 2.59, 2 at 2.60 and 2 at 2.61 Å) [cuboctahedron]", "Rh3": "7 Ni at 2.58 to 2.63 Å and 5 Rh (1 at 2.59, 2 at 2.60 and 2 at 2.63 Å) [cuboctahedron]"}, "lowest_mixture_of_other_formulas": [{"formula": "Ni4Rh", "space_group": "I4/m", "share_of_atoms": 0.625, "formation_energy_eV_per_atom": -0.002, "structure_is_from": "Alexandria"}, {"formula": "Rh", "share_of_atoms": 0.375}], "energy_above_that_mixture_meV_per_atom": 27}, "structure": {"cell": {"a": 4.495, "b": 7.789, "c": 4.5, "beta": 109}, "sites": [["Ni", "2a", 0, 0, 0], ["Ni", "2a", 0, 0.3343, 0], ["Ni", "2b", 0, 0.4982, 0.5], ["Rh", "2a", 0, 0.6605, 0], ["Rh", "2b", 0, 0.1678, 0.5], ["Rh", "2b", 0, 0.8357, 0.5]], "relaxed_in": "r²SCAN", "before_relaxation": {"source": "a calculated one from the Alexandria database", "space_group": "C2", "cell": {"a": 4.536, "b": 7.852, "c": 4.547, "beta": 108.87}, "sites": [["Ni", "2a", 0, 0, 0], ["Ni", "2a", 0, 0.3345, 0], ["Ni", "2b", 0, 0.4983, 0.5], ["Rh", "2a", 0, 0.6621, 0], ["Rh", "2b", 0, 0.1675, 0.5], ["Rh", "2b", 0, 0.8351, 0.5]]}}, "notes_on_the_results": {"notes": ["Another structure of this formula, one from Alexandria in space group I4_1/amd, lies 2 meV per atom above the crystal, which counts as a tie, and has nearly the same volume."]}, "run_times": {"relaxation_and_ground_state": ["The learned potential PET-OMat, first guess at the structure, which DFT may not use (6 atoms): 8 s on 4 vCPUs (AMD EPYC).", "r²SCAN single point, 15 runs (6 atoms): from 8 s (5×5×5 k-mesh, spin-polarised) to 76 s (576 k-points, spin-polarised, light settings) on 4 vCPUs, summing to 13 min.", "r²SCAN single point (6 atoms, 11×11×11 k-mesh, spin-polarised): 30 s on 16 vCPUs (Intel Xeon).", "r²SCAN relaxation, 3 runs (6 atoms): from 17 s (11×11×11 k-mesh, 4 steps) to 34 s (525 k-points, spin-polarised, 5 steps) on 16 vCPUs (Intel Xeon), summing to 69 s.", "r²SCAN single point with band energies, 2 runs (6 atoms, 11×11×11 k-mesh, bands at 439 k-points, spin-polarised): 39 to 46 s each on 16 vCPUs (Intel Xeon).", "Together these used 1.7 vCPU-hours."]}}